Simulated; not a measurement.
{"formula": "AgRuO3", "space_group": "R-3", "property": "relaxed structure and formation energy", "method": {"name": "r²SCAN", "program": "dft", "known_error": "On oxides and halides in our tests, it missed measured formation enthalpies by 0.07 eV per atom and volumes by 1% on average. Its competing phases and elements may have used one too. Put on one zero, their energies agreed within 0.13 meV per atom in nine of ten, but about one magnetic run in fifty ended in another state."}, "notes": ["A learned potential took the relaxation's first steps, and DFT finished it. No distortion of lower symmetry was looked for, except any that an order of spins or orbitals brings, so the crystal may be unstable against one.", "The hull is built from a list of measured and predicted phases of these elements, in the same method. Most of those were relaxed by a learned potential and then loosely by DFT, which in a few left the potential's cell as it was.", "In our tests the cohesive energies of 22 transition metals missed by 0.4 eV per atom on average, and a compound carries its elements' errors in proportion.", "The formation energy is relative to fcc Ag, hcp Ru and O₂ molecules.", "The calculation leaves out spin–orbit coupling, which is strong on Ru, and can change or remove the moments, and with them the order and any gap.", "r²SCAN can choose the wrong magnetic order, or give one to a crystal that really has none."], "caution": "Some of these results are doubtful; see the notes after them.", "values": {"formation_energy_eV_per_atom": -0.801, "energy_above_hull_meV_per_atom": 0, "cohesive_energy_eV_per_atom": 4.34, "band_gap_eV": 0.57, "gap_is_direct": false, "least_direct_gap_eV": 0.6, "density_g_per_cm3": 6.72, "volume_Å3_per_atom": 12.69, "magnetic_order": "antiferromagnetic", "kind_of_order_is_decided_in_this_method": true, "net_moment_μB_per_formula_unit": 0.0, "dimensions_of_bonding": 3, "is_polar": false, "nearest_neighbours_Å": {"Ru–O": 1.94, "Ag–O": 2.3}, "neighbours": {"Ag": "6 O (3 at 2.30 and 3 at 2.61 Å) and 3 Ag at 3.16 Å [AgO₆ octahedron, uneven bonds, angles 65 to 100°]", "Ru": "6 O (3 at 1.94 and 3 at 1.97 Å) [RuO₆ octahedron, angles 78 to 97°]", "O": "2 Ru at 1.94 and 1.97 Å (102° apart) and 2 Ag at 2.30 and 2.61 Å"}, "shortest_distances_of_other_pairs_Å": {"Ru–Ru": 3.03, "Ag–Ru": 3.19}, "lowest_mixture_of_other_formulas": [{"formula": "Ag2Ru2O7", "space_group": "Fd-3m", "share_of_atoms": 0.55, "formation_energy_eV_per_atom": -0.737, "structure_is_by_analogy": true}, {"formula": "RuO2", "space_group": "P4_2/mnm", "share_of_atoms": 0.3, "formation_energy_eV_per_atom": -1.193, "structure_is_from": "the Materials Project"}, {"formula": "Ag2O", "space_group": "Pn-3m", "share_of_atoms": 0.15, "formation_energy_eV_per_atom": -0.148, "structure_is_from": "the Materials Project"}], "energy_above_that_mixture_meV_per_atom": -16}, "structure": {"cell": {"a": 5.244, "c": 15.988}, "sites": [["Ag", "6c", 0, 0, 0.1382], ["Ru", "6c", 0, 0, 0.3377], ["O", "18f", 0.0065, 0.3843, 0.9334]], "relaxed_in": "r²SCAN", "before_relaxation": {"source": "a calculated one from the Open Quantum Materials Database", "space_group": "R-3", "cell": {"a": 5.344, "c": 14.959}, "sites": [["Ag", "6c", 0, 0, 0.1306], ["Ru", "6c", 0, 0, 0.3378], ["O", "18f", 0.008, 0.3903, 0.9297]]}}, "notes_on_the_results": {"notes": ["In a separate calculation of its elastic constants at 0 K, a strain lowered the structure's energy, so it came out mechanically unstable. These values are for it undistorted.", "Another structure of this formula, one from our own calculations in space group R-3c, is level with the crystal, and has nearly the same volume.", "The band gap is indirect, from a point near k = (0.32, 0.33, 0.39) to Γ. The least direct gap lies at a point near k = (0.3, 0.34, 0.05). Here k is in the reciprocal axes of the conventional cell.", "Without a U, the gap in r²SCAN of a compound with moments on an open d shell can be several times too narrow."]}, "run_times": {"relaxation_and_ground_state": ["The learned potential PET-MAD, first guess at the structure, which DFT may not use (10 atoms): 13 s on 4 vCPUs (AMD EPYC).", "r²SCAN single point, 9 runs (10 atoms): from 6 s (81 k-points, spin-polarised) to 26 s (320 k-points, spin-polarised) on 4 vCPUs (AMD EPYC), summing to 2.4 min.", "r²SCAN single point, 9 runs (spin-polarised): from 6 s (20 atoms, 121 k-points, light settings) to 17 s (20 atoms, 128 k-points, light settings) on 16 vCPUs (AMD EPYC), summing to 97 s.", "r²SCAN relaxation, 2 runs (10 atoms, spin-polarised): 12 s (196 k-points, 5 steps) and 14 s (7×7×7 k-mesh, 7 steps) on 16 vCPUs (AMD EPYC).", "r²SCAN single point with band energies, 3 runs (10 atoms, 320 k-points, spin-polarised): from 11 s (bands at 34 k-points) to 44 s (bands at 139 k-points) on 16 vCPUs, summing to 66 s.", "Together these used 61 vCPU-minutes."]}}